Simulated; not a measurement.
{"formula": "Cu2GaAlSe4", "space_group": "I-42m", "property": "dielectric response", "method": {"name": "r²SCAN perturbation theory, at 0 K", "program": "dft", "known_error": "In our tests against measurements, in r²SCAN, electronic permittivities over 5, in transition metals' compounds, were typically 16% too high (12 crystals), and static ones under 20 in those compounds were 13% off (10, mostly measured at room temperature)."}, "notes": ["In our tests on crystals that have gaps under 1.5 eV and no Pb or Bi, the electronic permittivity was up to 40% off.", "Our six compounds of Cu had electronic permittivities 15 to 38% too high.", "The indices and the reflectance, at normal incidence, hold well below the gap and above the vibrations, and the polarisability is by Clausius and Mossotti's relation. A single permittivity is a mean over directions, and the single index and the reflectance follow from the mean electronic permittivity. The principal indices are listed lowest first, and the birefringence is their spread.", "Tensors have x along a and y in the plane of a and b, and a Born tensor is that of the atom at its site's listed position, with a row for each direction of the field.", "The listed frequencies are harmonic, at Γ and transverse, with each degenerate set given once. Stability away from Γ wasn't calculated.", "The static permittivity is for a cell that keeps its shape, so it leaves out any part from a piezoelectric strain.", "The remaining notes are on the crystal's structure and ground state.", "r²SCAN puts Cu's and Ag's filled d levels too high, so such a compound's gap is typically 0.6 to 1.1 eV too narrow, and can close."], "caution": "Some of these results are doubtful; see the notes after them.", "structure": {"cell": {"a": 5.542, "c": 11.294}, "sites": [["Cu", "4d", 0, 0.5, 0.25], ["Ga", "2a", 0, 0, 0], ["Al", "2b", 0, 0, 0.5], ["Se", "8i", 0.2481, 0.2481, 0.3728]], "relaxed_in": "r²SCAN", "starting_structure": "a calculated one from the Alexandria database"}, "values": {"static_permittivity": 10.4, "electronic_permittivity": 8.22, "ionic_permittivity": 2.22, "refractive_index": 2.87, "principal_refractive_indices": [2.84, 2.84, 2.922], "birefringence": 0.082, "reflectance_below_the_gap": 0.233, "electronic_polarisability_Å3_per_formula_unit": 29.3, "static_permittivity_tensor": [[10.7, 0, 0], [0, 10.7, 0], [0, 0, 9.87]], "electronic_permittivity_tensor": [[8.07, 0, 0], [0, 8.07, 0], [0, 0, 8.54]], "born_charges_e": [{"site": "Cu", "mean": 0.84, "tensor": [[0.86, 0.09, 0], [-0.09, 0.86, 0], [0, 0, 0.81]]}, {"site": "Ga", "mean": 2.66, "tensor": [[2.8, 0, 0], [0, 2.8, 0], [0, 0, 2.37]]}, {"site": "Al", "mean": 2.51, "tensor": [[2.77, 0, 0], [0, 2.77, 0], [0, 0, 1.99]]}, {"site": "Se", "mean": -1.71, "tensor": [[-1.82, -0.71, 0.11], [-0.71, -1.82, 0.11], [-0.08, -0.08, -1.5]]}], "infrared_active_frequencies_cm-1": [70, 97, 106, 156, 173, 191, 228, 244, 332, 365], "permittivity_that_each_adds": [0.06, 0.01, 0.01, 0.13, 0.16, 0.28, 0.66, 0.13, 0.61, 0.18], "other_optical_frequencies_cm-1": [72, 179, 190, 201, 217], "highest_polar_longitudinal_frequency_cm-1": 376}, "measured": ["Measured on CuAl0.5Ga0.5Se2 (alloy, I-42d): electronic permittivity 5.44 (single crystal, along c, from reflectivity at 3000-4000 cm-1, infrared reflectivity).", "Measured on CuAl0.5Ga0.5Se2 (alloy, I-42d): electronic permittivity 6.48 (single crystal, in the basal plane, from reflectivity at 3000-4000 cm-1, infrared reflectivity)."], "ground_state": {"method": "r²SCAN", "program": "dft", "energy_above_hull_meV_per_atom": 13, "magnetic_order": "none"}, "notes_on_the_results": {"notes": ["The k-mesh may be coarse for the vibrations. It wasn't refined further, since a small error in their forces would change the static permittivity by under 4%.", "The least direct gap is only 0.62 eV in r²SCAN, whose gaps are usually too narrow, so the electronic permittivity and the figures that grow with it may be too large. In our tests r²SCAN's ε∞ was 7% above measurement in GaAs, but 29% in Cu₂O, whose band edge has d states.", "Of the 2.22 that the ions add to the mean permittivity, 0.66 comes from the vibration at 228 cm⁻¹ (kinetic energy 50% Ga and 50% Se), 0.61 from that at 332 cm⁻¹ (82% Al and 17% Se) and 0.28 from that at 191 cm⁻¹ (58% Se and 42% Cu). The lowest vibration that adds 0.1 or more is at 156 cm⁻¹ (75% Cu and 21% Se), and adds 0.13. The polar vibrations' mean frequency, weighted by what each adds and taken over inverse squares, is 231 cm⁻¹. That leaves out those under 156 cm⁻¹, which together add only 0.07.", "The lowest optical vibration's kinetic energy is 42% Se, 34% Cu and 20% Ga, and the highest one's 79% Al and 17% Se.", "The remaining notes are on the crystal's structure and ground state.", "Another structure of this formula, one from the Materials Project in space group I-4, lies 12 meV per atom below the crystal."]}, "run_times": {"this_property": ["r²SCAN DFPT Γ-point phonons, permittivity and Born charges with their ground state (8 atoms, 245 k-points, further k-points of its own for the field's response): 2.5 min on 16 vCPUs (Intel Xeon)."]}}